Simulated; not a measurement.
{"formula": "NbCuGeSi", "space_group": "P4/nmm", "property": "orbital make-up of the electronic states", "method": {"name": "r²SCAN, with Löwdin's projections of the states", "program": "our DFT code", "known_error": "In our tests on 61 crystals, our DFT code and VASP agreed within 0.05 eV on a centre and 1 point on a share nine times in ten, but another choice of orbitals often changes a share by 10 to 60% of itself, and typically moves a centre by 0.1 eV, or by 0.3 for an early metal's d and 0.7 for a metal's p."}, "notes": ["Our DFT code projects the states on free atoms' orbitals, made orthogonal by Löwdin's method, and our own script averages over energy, so counts and shares are approximate.", "A shell's centre is the mean energy of the middle 80% of its filled states, over all its element's atoms, and its marks are the means around their 10% and 90% points. Its count includes its share of the bonds, so a formally empty shell has one too.", "Energies are from the Fermi level, and states are counted down to −12 eV, or −17 for Nb 4d, Ge 4s, Ge 4p and Si 3p. A shell may have gaps between its marks, so its centre is a mean and needn't be a level. Weight in a distant band can pull a mark far out, and the centre too.", "Densities of states are of both spins, and are converged to about 5%, except beside narrow peaks and in dips. Those at the Fermi level are averaged over about 0.1 eV, so beside a steep edge they take in its tail.", "The rest of the states lies in shells that aren't named, such as most elements' outer s, or in no orbital, as between the atoms. Most metals' empty p shells aren't projected on, so their neighbours' counts and shares take in part of that weight."], "structure": {"origin_choice": 2, "cell": {"a": 3.617, "c": 8.903}, "sites": [["Nb", "2c", 0.25, 0.25, 0.2787], ["Cu", "2a", 0.75, 0.25, 0], ["Ge", "2c", 0.25, 0.25, 0.8123], ["Si", "2b", 0.75, 0.25, 0.5]], "relaxed_in": "r²SCAN", "starting_structure": "a calculated one from the Open Quantum Materials Database"}, "values": {"filled_shells": {"Nb 4d": {"electrons_per_atom": 4.6, "centre_eV": -2.93, "lower_mark_eV": -7.4, "upper_mark_eV": -0.8}, "Cu 3d": {"electrons_per_atom": 9.7, "centre_eV": -3.84, "lower_mark_eV": -5.1, "upper_mark_eV": -2.5}, "Ge 4s": {"electrons_per_atom": 1.3, "centre_eV": -9.75, "lower_mark_eV": -11.4, "upper_mark_eV": -4.7}, "Ge 4p": {"electrons_per_atom": 3.0, "centre_eV": -4.07, "lower_mark_eV": -6.9, "upper_mark_eV": -1.4}, "Si 3p": {"electrons_per_atom": 2.7, "centre_eV": -4.39, "lower_mark_eV": -9.5, "upper_mark_eV": -1.9}}, "states_at_the_fermi_level_per_eV_per_atom": 0.2, "mean_states_per_eV_per_atom_in_ranges_from_the_fermi_level": {"−1.5 to 0 eV": 0.33, "−0.3 to 0 eV": 0.23, "0 to 0.3 eV": 0.18, "0 to 1.5 eV": 0.31}, "shares_at_the_fermi_level_percent": {"Nb 4d": 74, "Ge 4p": 10, "Si 3p": 6, "Cu 3d": 4, "Ge 4s": 1, "the rest": 7}, "states_at_the_fermi_level_per_eV_per_atom_of_its_element": {"Nb 4d": 0.58, "Cu 3d": 0.031, "Ge 4s": 0.005, "Ge 4p": 0.075, "Si 3p": 0.045}}, "ground_state": {"method": "r²SCAN", "program": "our DFT code", "energy_above_hull_meV_per_atom": 24, "magnetic_order": "none"}, "notes_on_the_results": {"notes": ["Within 1.5 eV of the Fermi level the density of states, per eV and atom and averaged over about 0.1 eV, is highest (0.68) at −1.25 eV. Within 1.5 eV of the Fermi level it is lowest (0.17) at +0.15 eV."]}, "run_times": {"this_property": ["Our DFT code, r²SCAN single point with density of states (8 atoms, 400 k-points, 2,592-point k-mesh for the density of states): 14 s on 16 vCPUs (AMD EPYC)."]}}